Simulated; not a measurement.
{"reaction": "MoO2(iPr-amd)2 → MoO(iPr-amd)2 + O", "what": "Loss of O from bis(N,N'-diisopropylacetamidinato)dioxomolybdenum as an atom, in the gas", "ligands": {"iPr-amd": "N,N'-diisopropylacetamidinato"}, "about": "Each species is calculated as one uncharged molecule in vacuum, in its lowest form found, whatever its form in a real solid, liquid or vapour. Molecules are chosen to fill series, and some have never been made.", "series": ["Loss of O from MoO2Z2 as an atom, in the gas"], "method": {"program": "The DFT code, in Gaussian basis sets, with all electrons and scalar relativity (X2C).", "structures": "Shapes, conformers and spins were searched with the learned potential OrbMol-v2. The lowest few of each spin were then relaxed in PBE0-D3(BJ), which also gave the harmonic vibrations. That used x2c-TZVPPall on C and H, and the energies' basis on other atoms.", "energies": "Single points on those structures, each with a search for lower electronic states, in x2c-TZVPPall (quadruple zeta from K on) with added diffuse functions, and with no counterpoise correction. Open shells are unrestricted, and so is a singlet where that lowers it. Each species has the spin that is lowest in ωB97M-V, which is the main method. ωB97M(2) is a double hybrid. Its second-order term can fail badly for a partly filled d shell, above all in the first row.", "thermal_terms": "An ideal gas at 1 bar, of rigid rotors with PBE0-D3(BJ)'s unscaled harmonic vibrations. The entropy of modes under about 100 cm⁻¹ is damped by Grimme's formula. Only one conformer counts, so entropies and free energies of floppy molecules are rough. All the methods share these terms, and the spin–orbit shift.", "charges_and_bond_orders": "Intrinsic charges and spin populations come from the DFT code's own form of intrinsic atomic orbitals, and bond orders are Wiberg–Mayer indices in similar orbitals.", "spin_orbit_coupling": "Its shift is that of self-consistent two-component PBE0, in a triple-zeta basis with spin–orbit core potentials on heavy atoms. A light degenerate radical has its first-order lowering instead, and a free F, Cl or Br atom has its hydride's shift plus that lowering (an atom's from the DFT code's built-in PBE atom)."}, "check_against_measurements": "This reaction counts as unchecked, as the check had too few cases like it. On 30 measured transition metals' bond enthalpies (nearly all to F, Cl or methyl, and none of them to Zr or Hf), ωB97M-V is off by a mean of 18 kJ/mol (4.8%), and passes the marks that were set beforehand.", "check_of_the_search": "Of 139 random reactions that were searched again, with 2.5 times the effort and other random starts, 0 of 263 species and 2 of 32 saddles came out over 4 kJ/mol lower. The largest fall in a barrier was 41 kJ/mol (13%). The reaction enthalpies moved by a mean of 0.1 kJ/mol (0.04%). That leaves out 1 whose repeat hadn't ended.", "doubts": ["Some of these results are doubtful; see the notes after them."], "products_less_reactants": {"enthalpy_at_298_K_kJ_per_mol": {"ωB97M-V": 497.0, "PBE0-D3(BJ)": 507.6, "r²SCAN-D4": 572.7, "ωB97M(2)": 538.4}, "agreement": "The 4 values agree on its sign. They span 76 kJ/mol, or 15% of ωB97M-V's.", "its_parts_kJ_per_mol": {"ωB97M-V electronic energy": 503.4, "spin–orbit shift": -1.2, "PBE0-D3(BJ) zero-point energy": -8.8, "heating to 298 K": 3.6}, "PBE0-D3(BJ)_entropy_at_298_K_J_per_mol_K": 143, "ωB97M-V_Gibbs_energy_at_1_bar_kJ_per_mol": {"298 K": 454, "500 K": 424, "700 K": 393}, "D3(BJ)_dispersion's_part_of_PBE0's_value_kJ_per_mol": 7.2}, "the_broken_bond_in_PBE0-D3(BJ)": {"ligand": "O", "distances_Å": {"Mo–O": 1.686}, "bond_order": 1.79, "relaxed_force_constant_N_per_m": 771, "ligand's_intrinsic_charge_e": -0.56, "ligand's_Bader_charge_e": -0.86, "electronic_energy_to_part_the_unrelaxed_fragments_kJ_per_mol": 675, "their_relaxation_afterwards_kJ_per_mol": {"the rest": -161, "the ligand": 0}}, "ceilings_on_the_rate": {"method": "A rough ceiling, as no path was searched: the equilibrium constant, times the rate at which the two products would rejoin if every collision of hard spheres 5 Å across did so, and at most kT/h. A barrier to rejoining, a change of spin or the need to line up makes the real rate lower, perhaps by powers of ten. It's the forward rate alone, in the high-pressure limit, so a small molecule at a reactor's pressure can be far slower, and a surface far faster. The rates aren't checked against measurements, and an error of 10 kJ/mol changes one 8-fold at 300 °C. The methods share their entropies, whose error can be tenfold too, and isn't in the spread.", "200 °C": {"log10_of_the_rate_per_s": {"ωB97M-V": -37.3, "PBE0-D3(BJ)": -38.4, "r²SCAN-D4": -45.6, "ωB97M(2)": -41.8}, "spread_across_methods_in_powers_of_ten": 8.4, "in_ωB97M-V": {"set_by": "the products' parting", "ΔH_kJ_per_mol": 498, "log10_of_the_prefactor_of_exp(−ΔH/RT)_per_s": 17.7}}, "300 °C": {"log10_of_the_rate_per_s": {"ωB97M-V": -27.7, "PBE0-D3(BJ)": -28.6, "r²SCAN-D4": -34.6, "ωB97M(2)": -31.4}, "spread_across_methods_in_powers_of_ten": 6.9, "in_ωB97M-V": {"set_by": "the products' parting", "ΔH_kJ_per_mol": 498, "log10_of_the_prefactor_of_exp(−ΔH/RT)_per_s": 17.7}}, "400 °C": {"log10_of_the_rate_per_s": {"ωB97M-V": -20.9, "PBE0-D3(BJ)": -21.7, "r²SCAN-D4": -26.8, "ωB97M(2)": -24.1}, "spread_across_methods_in_powers_of_ten": 5.9, "in_ωB97M-V": {"set_by": "the products' parting", "ΔH_kJ_per_mol": 498, "log10_of_the_prefactor_of_exp(−ΔH/RT)_per_s": 17.7}}}, "species": [{"species": "MoO2(iPr-amd)2", "name": "bis(N,N'-diisopropylacetamidinato)dioxomolybdenum", "formula": "C16H34MoN4O2", "spin": "singlet", "starts_relaxed": {"by the learned potential": 60, "by DFT, until clearly higher": 2}, "in_PBE0-D3(BJ)": {"bonds_to_the_centre": [{"ligand": "O", "count": 2, "distances_Å": {"Mo–O": 1.686}, "bond_order": 1.79, "relaxed_force_constant_N_per_m": 771, "ligand's_intrinsic_charge_e": -0.56}, {"ligand": "iPr-amd", "count": 2, "binds": "by 2 of its 2 possible donor atoms", "distances_Å": {"Mo–N": [2.077, 2.326]}, "sum_of_those_bonds'_orders": 0.88, "ligand's_intrinsic_charge_e": -0.29}], "angles_degrees": {"N–Mo–N": [59, 79, 93, 145], "N–Mo–O": [92, 95, 106, 151], "O–Mo–O": [107]}, "centre's_charge_e": {"intrinsic": 1.69, "Bader": 2.64}, "dipole_moment_D": 4.62, "highest_filled_level_eV": -5.95, "orbital_gap_eV": 4.56, "zero_point_energy_kJ_per_mol": 1304.1, "entropy_at_298_K_J_per_mol_K": 768, "strongest_harmonic_infrared_bands_[cm⁻¹,km/mol]": [[974, 189], [1258, 168], [1467, 210], [1658, 525], [3129, 284]], "atoms_Å": "Mo 0.000 0.000 0.000; O 1.320 -0.247 1.019; O -0.907 1.252 0.674; C 3.533 0.612 -1.209; C 2.390 1.552 -1.558; C 2.366 2.757 -0.627; N 1.115 0.859 -1.527; C 0.167 0.949 -2.479; C 0.402 1.665 -3.768; N -0.917 0.342 -2.110; C -2.157 0.299 -2.842; C -2.748 -1.101 -2.776; C -3.127 1.336 -2.292; H 3.390 0.201 -0.209; H 4.483 1.148 -1.233; H 3.590 -0.216 -1.917; H 2.553 1.912 -2.579; H 3.306 3.309 -0.683; H 1.549 3.434 -0.885; H 2.219 2.430 0.404; H 0.642 2.713 -3.580; H 1.251 1.222 -4.293; H -0.468 1.623 -4.417; H -1.972 0.527 -3.899; H -2.054 -1.835 -3.187; H -3.682 -1.149 -3.339; H -2.951 -1.372 -1.740; H -3.293 1.166 -1.228; H -4.086 1.287 -2.812; H -2.721 2.343 -2.406; C -1.816 -1.419 2.875; C -2.408 -1.595 1.483; C -3.528 -0.598 1.232; N -1.373 -1.486 0.472; C -0.815 -2.526 -0.175; C -1.329 -3.920 -0.029; N 0.180 -2.133 -0.908; C 1.054 -2.982 -1.677; C 1.331 -2.347 -3.031; C 2.344 -3.239 -0.911; H -1.017 -2.141 3.055; H -2.582 -1.549 3.642; H -1.392 -0.418 2.978; H -2.835 -2.601 1.418; H -3.136 0.419 1.253; H -4.296 -0.692 2.002; H -3.994 -0.769 0.261; H -2.379 -3.965 -0.324; H -0.767 -4.622 -0.637; H -1.266 -4.238 1.013; H 0.566 -3.947 -1.862; H 1.982 -2.988 -3.629; H 0.403 -2.182 -3.581; H 1.820 -1.382 -2.897; H 3.033 -3.848 -1.500; H 2.140 -3.755 0.029; H 2.830 -2.293 -0.669"}}, {"species": "MoO(iPr-amd)2", "name": "bis(N,N'-diisopropylacetamidinato)oxomolybdenum", "formula": "C16H34MoN4O", "spin": "singlet", "spins_tried": ["singlet", "triplet"], "starts_relaxed": {"by the learned potential": 126, "by DFT, until clearly higher": 4}, "in_PBE0-D3(BJ)": {"bonds_to_the_centre": [{"ligand": "O", "count": 1, "distances_Å": {"Mo–O": 1.653}, "bond_order": 2.05, "relaxed_force_constant_N_per_m": 869, "ligand's_intrinsic_charge_e": -0.52}, {"ligand": "iPr-amd", "count": 2, "binds": "by 2 of its 2 possible donor atoms", "distances_Å": {"Mo–N": [2.11, 2.162]}, "sum_of_those_bonds'_orders": 1.01, "ligand's_intrinsic_charge_e": -0.33}], "angles_degrees": {"N–Mo–N": [61, 104, 127, 150], "N–Mo–O": [105, 117]}, "centre's_charge_e": {"intrinsic": 1.17, "Bader": 1.99}, "dipole_moment_D": 4.08, "highest_filled_level_eV": -4.24, "orbital_gap_eV": 3.87, "zero_point_energy_kJ_per_mol": 1295.3, "entropy_at_298_K_J_per_mol_K": 749, "strongest_harmonic_infrared_bands_[cm⁻¹,km/mol]": [[1048, 171], [1255, 145], [1460, 145], [1529, 268], [1594, 654]], "atoms_Å": "Mo 0.000 0.000 0.000; O 1.545 -0.487 0.329; C -2.144 0.632 -3.297; C -1.110 -0.476 -3.143; C 0.210 -0.129 -3.807; N -0.885 -0.782 -1.748; C -1.527 -1.765 -1.115; C -2.508 -2.682 -1.780; N -1.200 -1.791 0.159; C -1.501 -2.906 1.034; C -2.775 -2.710 1.845; C -0.304 -3.176 1.930; H -2.288 0.903 -4.345; H -3.109 0.321 -2.889; H -1.824 1.519 -2.749; H -1.499 -1.371 -3.643; H 0.901 -0.971 -3.745; H 0.065 0.129 -4.858; H 0.674 0.717 -3.302; H -1.998 -3.330 -2.496; H -3.026 -3.305 -1.057; H -3.250 -2.105 -2.334; H -1.641 -3.800 0.413; H -2.669 -1.883 2.546; H -3.003 -3.610 2.419; H -3.627 -2.493 1.196; H -0.080 -2.305 2.548; H 0.583 -3.385 1.332; H -0.497 -4.027 2.587; C -3.175 1.047 2.164; C -1.735 1.374 2.538; C -1.188 0.438 3.599; N -0.880 1.340 1.372; C -0.582 2.431 0.666; C -1.056 3.807 1.021; N 0.151 2.122 -0.382; C 0.866 3.106 -1.170; C 2.242 2.563 -1.518; C 0.108 3.551 -2.412; H -3.221 0.074 1.675; H -3.822 1.026 3.044; H -3.572 1.788 1.467; H -1.717 2.387 2.958; H -0.185 0.744 3.898; H -1.120 -0.576 3.207; H -1.830 0.427 4.482; H -0.584 4.144 1.947; H -0.829 4.523 0.236; H -2.134 3.805 1.186; H 1.024 3.994 -0.545; H 2.158 1.648 -2.106; H 2.798 2.317 -0.613; H 2.811 3.295 -2.095; H -0.888 3.919 -2.158; H -0.008 2.728 -3.116; H 0.648 4.353 -2.921"}}, {"species": "O", "name": "oxygen atom", "formula": "O", "smiles": "[O]", "spin": "triplet", "⟨S²⟩_in_ωB97M-V": 2.004}], "notes_on_the_results": {"doubts": ["Without the double hybrid the functionals' values of the reaction energy still span 76 kJ/mol, and no CCSD(T) decides between them."]}, "run_times": ["search over shapes, conformers and spins, with the learned potential OrbMol-v2, 2 runs (56 to 57 atoms): 1,385 to 3,286 s each on 4 vCPUs (AMD EPYC).", "PBE0-D3(BJ) relaxations and vibrations, in the DFT code, 2 runs (56 to 57 atoms): 1,107 to 2,066 s each on 32 vCPUs (AMD EPYC).", "single points in four functionals, with PBE0's charges and bond orders, in the DFT code, 2 runs (56 to 57 atoms): 446 to 1,174 s each on 32 vCPUs (AMD EPYC).", "PBE0-D3(BJ) relaxations and vibrations, in the DFT code (1 atoms): 5 s on 4 vCPUs (Intel Xeon).", "single points in four functionals, with PBE0's charges and bond orders, in the DFT code (1 atoms): 4 s on 4 vCPUs (AMD EPYC).", "PBE0 single points without and with spin–orbit coupling, in the DFT code, 2 runs (56 to 57 atoms): 93 to 162 s each on 16 vCPUs (AMD EPYC).", "PBE0 single points without and with spin–orbit coupling, in the DFT code (1 atoms): 5 s on 4 vCPUs (AMD EPYC).", "PBE0-D3(BJ) single points of the two unrelaxed fragments, in the DFT code (56 atoms): 262 s on 16 vCPUs (AMD EPYC)."]}